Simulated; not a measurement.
{"formula": "MgCdS2", "space_group": "P3m1", "property": "Seebeck coefficient against doping and temperature", "of": {"carriers": "holes"}, "method": {"name": "Boltzmann equation at a constant relaxation time, on r²SCAN's bands with spin–orbit coupling", "program": "The DFT code and BoltzTraP2 26.3.1", "known_error": "In our only tests with gaps over 1 eV in r²SCAN, on three oxides and TiCoSb, whose gaps reach 2.2 eV, it fell short of all 14 measured coefficients, typically by a third."}, "notes": ["BoltzTraP2 interpolated the bands from 133 k-points that symmetry leaves distinct, and misses further points near the edges by about 1 meV.", "Each mass is that of one parabolic band with as many holes and the same conductivity or Seebeck coefficient.", "The values without an axis are for grains of all orientations side by side.", "While one sign of carrier conducts, the coefficient depends on how the relaxation time changes with energy, and not on its length. The second set of values has scattering in proportion to the density of states, which in doped crystals missed measurements by more, nearly always falling short, and sometimes had the wrong sign.", "Doping only moves the Fermi level in the static crystal's bands, which is crude at 10²¹ per cm³. Phonon drag and polarons are left out, and whether the crystal can be so doped or so heated isn't calculated.", "The remaining notes are on the crystal's structure and ground state.", "The gap in r²SCAN is typically 20 to 30% too narrow, by our tests."], "caution": "Some of these results are doubtful; see the notes after them.", "values": {"net_doping_per_cm3": [1e+18, 1e+19, 1e+20, 1e+21], "seebeck_coefficient_microvolt_per_K": {"300 K": [602, 406, 220, 70], "600 K": [697, 499, 303, 124], "900 K": [747, 549, 352, 165]}, "seebeck_coefficient_with_scattering_by_density_of_states_microvolt_per_K": {"300 K": [511, 318, 154, 50], "600 K": [634, 436, 247, 91], "900 K": [694, 496, 301, 126]}, "seebeck_coefficient_by_axis_microvolt_per_K": {"a": {"300 K": [605, 408, 222, 71], "600 K": [698, 500, 304, 123], "900 K": [745, 547, 350, 161]}, "c": {"300 K": [581, 384, 195, 59], "600 K": [684, 486, 293, 147], "900 K": [769, 572, 377, 212]}}, "conductivity_over_relaxation_time_1e18_per_ohm_m_s": {"300 K": [0.021, 0.21, 2.1, 20], "600 K": [0.02, 0.2, 2.0, 19], "900 K": [0.019, 0.19, 1.9, 18]}, "conductivity_over_relaxation_time_by_axis_1e18_per_ohm_m_s": {"a": {"300 K": [0.028, 0.28, 2.8, 27], "600 K": [0.027, 0.27, 2.7, 26], "900 K": [0.026, 0.26, 2.6, 24]}, "c": {"300 K": [0.0062, 0.061, 0.58, 3.8], "600 K": [0.005, 0.05, 0.48, 4.2], "900 K": [0.0048, 0.048, 0.48, 4.7]}}, "fermi_level_below_the_valence_band_top_eV": {"300 K": [-0.1, -0.04, 0.02, 0.15], "600 K": [-0.28, -0.16, -0.03, 0.14], "900 K": [-0.47, -0.29, -0.11, 0.11]}, "conductivity_mass_in_electron_masses": {"300 K": [1.4, 1.4, 1.4, 1.4], "600 K": [1.4, 1.4, 1.4, 1.5], "900 K": [1.5, 1.5, 1.5, 1.6]}, "seebeck_mass_in_electron_masses": {"300 K": [2.3, 2.3, 2.4, 2.4], "600 K": [2.4, 2.4, 2.4, 2.4], "900 K": [2.4, 2.4, 2.4, 2.4]}, "highest_power_factor_over_relaxation_time_1e10_W_per_m_K2_s": {"300 K": 12, "600 K": 30, "900 K": 49}, "doping_at_that_power_factor_per_cm3": {"300 K": 3e+20, "600 K": 7e+20, "900 K": 1e+21}, "seebeck_coefficient_at_that_power_factor_microvolt_per_K": {"300 K": 133, "600 K": 151, "900 K": 165}, "gap_of_these_bands_eV": 2.48}, "structure": {"cell": {"a": 4.093, "c": 6.627}, "sites": [["Mg", "1a", 0, 0, 0], ["Cd", "1b", "1/3", "2/3", 0.4938], ["S", "1a", 0, 0, 0.6296], ["S", "1b", "1/3", "2/3", 0.1094]], "relaxed_in": "r²SCAN", "starting_structure": "a calculated one from the Open Quantum Materials Database"}, "ground_state": {"method": "r²SCAN", "program": "dft", "energy_above_hull_meV_per_atom": 16, "magnetic_order": "none"}, "notes_on_the_results": {"notes": ["The bands have a gap of 2.48 eV, against a gap of 2.49 eV without spin–orbit coupling.", "Within 0.3 eV of their top, the valence bands have maxima at Γ (one valley), at Γ (one valley, 0.03 eV lower) and at Γ (one valley, 0.24 eV lower).", "The highest power factor is sought among the dopings of 10¹⁷ to 10²¹ per cm³ that give the coefficient the carriers' own sign, and leave the Fermi level within 0.5 eV of the gap. At 900 K it is still rising at one of those limits."]}, "run_times": {"this_property": ["r²SCAN+SOC single point with band energies, 3 runs (4 atoms, 144 k-points): from 14 s (bands at 54 k-points) to 21 s (bands at 47 k-points) on 4 vCPUs, summing to 49 s.", "BoltzTraP2, band interpolation and Boltzmann transport (4 atoms, 12 bands, 133 irreducible k-points): 6 s on 4 vCPUs (AMD EPYC).", "BoltzTraP2, band interpolation and search for valleys (4 atoms, 12 bands, 133 irreducible k-points): 3 s on 4 vCPUs (AMD EPYC).", "Together these used 3.9 vCPU-minutes."]}}